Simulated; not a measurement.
{"formula": "AuTeI", "space_group": "P2_1/c", "property": "band gap", "method": {"name": "HSE06, without phonons or spin–orbit coupling, but for the values that name the coupling", "program": "dft", "known_error": "In our tests on 150 semiconductors to which it gave 1 to 4 eV, HSE06 missed the measured gap by 0.3 eV on average, and was up to about 1 eV too narrow in ionic ones."}, "notes": ["HSE06's band edges were sought on its k-mesh, at points where the ground state's bands lie at or near their edges, and where its own levels pointed to a narrower gap. So a place that symmetry doesn't fix is usually taken from those bands, and is only rough.", "The change that spin–orbit coupling makes to the gap is from HSE06 made self-consistent with it.", "In our tests on 16 gaps under 4 eV, HSE06 with the coupling was 0.2 eV narrower than measured on average, and it can be 1 eV narrower in an ionic crystal.", "Coordinates of k are in the reciprocal axes of the conventional cell."], "values": {"band_gap_eV": 1.39, "gap_type": "indirect", "valence_top_at": "near k = (0.17, 0, 0.17)", "conduction_bottom_at": "near k = (0, 0.4, 0)", "least_direct_gap_eV": 1.45, "least_direct_gap_at": "near k = (0.03, 0.39, 0.08)", "band_gap_with_spin_orbit_eV": 1.15, "least_direct_gap_with_spin_orbit_eV": 1.3}, "measured": ["Measured: optical gap 0.9 eV (approximate value, spectral reflectance)."], "structure": {"cell": {"a": 7.282, "b": 7.672, "c": 7.309, "beta": 105.5}, "sites": [["Au", "4e", 0.0312, 0.1372, 0.2663], ["Te", "4e", 0.1764, 0.634, 0.9862], ["I", "4e", 0.3214, 0.0899, 0.1063]], "relaxed_in": "r²SCAN+rVV10", "starting_structure": "a measured one from the Crystallography Open Database"}, "ground_state": {"method": "r²SCAN+rVV10", "program": "dft", "energy_above_hull_meV_per_atom": 0, "band_gap_eV": 1.05, "band_gap_with_spin_orbit_eV": 0.87, "magnetic_order": "none"}, "run_times": {"this_property": ["HSE06 single point with band energies (12 atoms, 40 k-points, bands at 10 k-points): 26 s on 32 vCPUs (AMD EPYC).", "HSE06 single point with band energies (12 atoms, 12 k-points, bands at 4 k-points): 41 s on 16 vCPUs (AMD EPYC).", "HSE06+SOC single point with band energies (12 atoms, 12 k-points, bands at 4 k-points): 1.7 min on 32 vCPUs (AMD EPYC).", "Together these used 79 vCPU-minutes."]}}